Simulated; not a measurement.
{"formula": "Na2ZnGe2Se6", "space_group": "I4/mcm", "property": "an insulator's gap by GW with its levels iterated, and r²SCAN's screening held", "method": {"name": "evGW₀, starting from the crystal as relaxed in r²SCAN+rVV10", "program": "VASP 6.6.1; our DFT code", "as_run": ["evGW₀, by VASP on top of our DFT code's G₀W₀, on the structure that r²SCAN+rVV10 relaxed in our DFT code, without spin–orbit coupling or phonons. The levels in G are iterated, while the orbitals and the screening stay r²SCAN's."], "by_quantity": ["band gap, least direct gap: evGW₀"], "in_general": "The quasiparticle levels are put back into the Green's function until they reproduce themselves, while the orbitals and the screening stay r²SCAN's. That suits s and p semiconductors, and fails where r²SCAN's bands are poor. Spin–orbit coupling and phonons are left out. On nine simple solids it missed measured gaps, with phonons' effect removed, by 0.1 eV on average and 0.4 at worst. Our DFT code calculates the first step and VASP the further cycles. Our own scripts extrapolate the first step in plane waves and k-points, add the cycles' change, and interpolate onto denser bands."}, "notes": ["evGW₀, by VASP on top of our DFT code's G₀W₀, on the structure that r²SCAN+rVV10 relaxed in our DFT code, without spin–orbit coupling or phonons. The levels in G are iterated, while the orbitals and the screening stay r²SCAN's."], "values": {"band_gap_by_evGW₀_in_eV": 2.97, "least_direct_gap_by_evGW₀_in_eV": 3.15}, "structure": {"cell": {"a": 7.745, "c": 18.72}, "sites": [["Na", "8f", 0, 0, 0.1163], ["Zn", "4b", 0, 0.5, 0.25], ["Ge", "8g", 0, 0.5, 0.0857], ["Se", "8h", 0.164, 0.664, 0], ["Se", "16l", 0.1691, 0.6691, 0.3379]], "relaxed_in": "r²SCAN+rVV10", "starting_structure": "a measured one from the Crystallography Open Database"}, "notes_on_the_results": {"notes": ["Band gap by evGW₀: 2.97 eV, indirect, from a point near k = (0.24, 0.24, 0) to the zone-boundary point k = (0, 0, 1). The least direct gap is 3.15 eV, at the zone-boundary point k = (0, 0, 1). Here k is in the reciprocal axes of the conventional cell.", "Between the two edge states r²SCAN gives a gap of 1.66 eV, one step of GW from it gives 2.77 and evGW₀ gives 2.97.", "One step keeps only the share Z of the correction, 0.77 at the top and 0.78 at the bottom, and iterating the levels restores part of the rest.", "Convergence: the first step is our DFT code's, extrapolated in its k-mesh and basis, with a remainder that is fitted to higher cutoffs in small cells. What the cycles add to it is VASP's, on 4 k-points with the screening cut off at 100 eV. The numerical error is about ±0.10 eV, its largest part from the first step's extrapolations."], "on_the_method": {"caveats": ["The numerical error is about ±0.10 eV, its largest part from the first step's extrapolations."], "uncertainty_of_the_calculation": {"band gap": "0.1 eV"}}}, "run_times": {"this_calculation": ["Our DFT code, G₀W₀@r²SCAN quasiparticle energies with their ground state, 3 runs (22 atoms): from 22 s (1 k-point, 1,429 bands, 100 eV screening cutoff) to 67 s (4 k-points, 1,429 bands, 100 eV screening cutoff) on 4 vCPUs (AMD EPYC), summing to 2.5 min.", "Our DFT code, G₀W₀@r²SCAN quasiparticle energies with their ground state, 2 runs (22 atoms): 29 s (9 k-points, 1,429 bands, 100 eV screening cutoff) and 41 s (1 k-point, 2,864 bands, 165 eV screening cutoff) on 16 vCPUs.", "Our DFT code, G₀W₀@r²SCAN quasiparticle energies with their ground state (22 atoms, 1 k-point, 5,507 bands, 260 eV screening cutoff): 3.1 min on 60 vCPUs (AMD EPYC).", "Our DFT code, r²SCAN+rVV10 single point with band energies (22 atoms, 3×3×3 k-mesh, bands at 2 k-points): 17 s on 4 vCPUs (AMD EPYC)."]}}